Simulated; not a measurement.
{"formula": "MgCdSe2", "space_group": "P-4m2", "property": "point defect", "of": {"defect": "interstitial Se"}, "method": {"name": "r²SCAN+rVV10 supercell at one k-point, searched from several starting structures in PBEsol, corrected for its size, and set against HSE06's band edges", "program": "VASP 6.6.1, with our DFT code for the band edges and the permittivity, and pydefect 0.10.1 for the correction", "known_error": "This sort of defect wasn't checked systematically, but donors' levels deeper than 0.1 eV were 0.4 eV from measured ones on average, and anion vacancies' 0.6 eV; formation energies were 0.5 eV off for Schottky and Frenkel pairs, nearly all in halides, and a like calculation of neutral oxygen vacancies was 0.8 eV off."}, "notes": ["Charges from +2 to −2 were calculated, in a supercell of 48 atoms whose images lie 11.3 Å apart. There, at one k-point, VASP relaxed 17 defect structures with PBEsol, and then, with r²SCAN+rVV10, the best at each charge that the defect held. A relaxation stops, often at its first step in the second functional, once it is predicted to gain under 4 meV more in the first or 8 meV in the second, and that gain is counted. One that runs out of steps may have up to 50 meV left. The size correction (after Kumagai and Oba) uses a static permittivity of 7.9 to 8.1 by axis.", "The remaining notes are on the crystal's structure and ground state.", "The gap in r²SCAN+rVV10 is typically 20 to 30% too narrow, by our tests."], "structure": {"cell": {"a": 4.259, "c": 5.991}, "sites": [["Mg", "1a", 0, 0, 0], ["Cd", "1c", 0.5, 0.5, 0.5], ["Se", "2g", 0, 0.5, 0.2388]], "relaxed_in": "r²SCAN+rVV10", "starting_structure": "a calculated one, made by putting other elements into a structure from the Materials Project or the Crystallography Open Database and relaxing it with the learned potential PET-OMat"}, "values": {"host_band_gap_eV": 2.49, "stable_charges": [1, 0], "transition_levels": [{"charges": "+1/0", "above_valence_band_eV": 0.43, "below_conduction_band_eV": 2.06}], "formation_energy_with_fermi_level_at_valence_band_top_eV": {"+2": 1.13, "+1": 1.06, "0": 1.49, "-1": 4.47, "-2": 6.78}, "formation_energy_with_fermi_level_in_mid_gap_eV": 1.49, "growth_for_these_energies": {"favours_the_defect": "most", "chemical_potentials_from_elements_at_0_K_eV": {"Se": -0.07}, "in_equilibrium_with": ["the phases into which the crystal would decompose, in its place", "solid CdSe from the Materials Project", "solid MgSe₂ from the Materials Project"]}, "opposite_growth": {"chemical_potentials_from_elements_at_0_K_eV": {"Se": -1.45}, "in_equilibrium_with": ["the phases into which the crystal would decompose, in its place", "elemental Cd", "solid MgSe from the Materials Project"], "adds_to_formation_energy_eV": 1.39}, "unpaired_electrons": {"+1": 1, "0": 0}, "capture_of_a_carrier": {"charge_before": 1, "captures": "electron", "zero_phonon_line_eV": 2.06, "relaxation_energy_eV": 0.32, "mean_phonon_energy_meV": 26, "huang_rhys_factor": 12.4, "classical_barrier_to_nonradiative_capture_eV": 2.37, "emission_peak_if_radiative_eV": 1.74, "emission_width_at_300_K_eV": 0.32}}, "ground_state": {"method": "r²SCAN+rVV10", "program": "our DFT code", "energy_above_hull_meV_per_atom": 14, "magnetic_order": "none"}, "notes_on_the_results": {"notes": ["Aligned by the mean electrostatic potential, HSE06's valence-band top lies 0.30 eV below r²SCAN+rVV10's, and its conduction-band bottom 0.17 eV above r²SCAN+rVV10's, whose gap is 2.02 eV with the supercell's settings. Unless it is said below, a deep level stays put while those edges move, so its depth changes by that edge's shift.", "No negative state was found to be stable in the gap (though the crossing (0/−2) lies only 0.15 eV inside the conduction band).", "At a charge of 0, it has 1 Se at 2.42 Å, 1 Cd at 2.61 Å and 2 Mg at 2.67 Å, and one Se atom has moved 1.3 Å away from it. At a charge of +1, with one unpaired electron and 59% of the atoms' spin on two Se, it has 1 Se at 2.36 Å, 1 Cd at 2.72 Å and 2 Mg at 2.74 Å, and one Se atom has moved 1.2 Å away from it.", "At a charge of +2 it or the atoms near it can rearrange, but the best such structure that was found misses being stable by 0.07 eV where it comes nearest: it has 3 Se at 2.53 to 2.58 Å, 1 Cd at 2.87 Å and 2 Mg at 2.88 Å.", "These energies put the crystal 14 meV per atom above its competing phases, which is within the functional's error, so the chemical potentials are those at which those phases coexist.", "At a charge of +1 the defect can capture an electron from the conduction-band bottom, which frees 2.06 eV. The atoms then move, by 2.8 amu^½ Å in mass-weighted distance, and give 0.32 eV to phonons, so the emission peaks at 1.74 eV. Of that relaxation, 0.11 eV is the correction for the cell's size, mostly for the ions' polarisation beyond it. The motion and its forces are only those within the cell. By the forces that set off that motion, the phonons' mean energy is 26 meV, and so the Huang–Rhys factor is 12. That makes the band 0.21 eV wide at half its height in the cold, and 0.32 eV at 300 K. The two states' parabolas cross 2.4 eV up, which is the classical barrier to capture without light. Any error in HSE06's gap passes into these energies. Stiff modes rule the phonons' mean energy, so the Huang–Rhys factor is a lower bound. In our tests in GaN, this method's emission peaks were 0.15 to 0.9 eV too low.", "Each charge's spin was chosen in PBEsol, at a k-point that splits degenerate levels, so a higher one may be the true one. Only a few of its possible places were calculated, so a lower one may have been missed. Only the nearest neighbours are listed, so longer bonds may be left out. HSE06 often makes so wide a gap too narrow, by a few tenths of an eV or, in the widest, by over 2 eV, so levels may lie further from one edge or both than is given, and one just inside the true gap may be missed. The edges' error also passes into the formation energies of charged states, and of those with a shallow or localised carrier."]}, "run_times": {"this_property": ["Our DFT code, r²SCAN single point, 2 runs (4 atoms): 3 s (96 k-points) and 7 s (360 k-points) on 4 vCPUs (Intel Xeon).", "Our DFT code, r²SCAN single point with band energies, 3 runs (4 atoms): from 4 s (96 k-points, bands at 3 k-points) to 7 s (96 k-points, bands at 78 k-points) on 4 vCPUs (Intel Xeon), summing to 16 s.", "Our DFT code, HSE06 single point (4 atoms, 108 k-points): 14 s on 16 vCPUs (Intel Xeon).", "Our DFT code, r²SCAN DFPT Γ-point phonons, permittivity and Born charges with their ground state (4 atoms, 150 k-points, 600-point k-mesh for the field's response in a reduced basis): 3.1 min on 4 vCPUs (Intel Xeon).", "pydefect, finite-size charge corrections, 17 runs: 2 s each on 4 vCPUs, summing to 34 s.", "Its runs, timed or not, include those on the perfect crystal, and any on an element, but not those behind its hull of competing phases."]}}